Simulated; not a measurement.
{"formula": "Hf5NbC6", "space_group": "C2/m", "property": "surface energy and work function", "of": {"face": "(1 3 1)", "termination": "Hf5NbC6, with Hf5NbC6 at 2.30 Å beneath it as cut"}, "method": {"name": "r²SCAN on a slab", "program": "dft", "known_error": "In our r²SCAN tests, work functions were 0.2 eV too low on average and up to 0.7 (37 faces of 16 crystals), and five elements' mean surface energies within 21% of measurement; compounds' are untested."}, "notes": ["The surface stress is rough: in our test on one face of a metal, it went from 0.8 to 1.9 N/m with the mesh and the thickness.", "The slab is bare and stoichiometric. A learned potential (PET-OMat) chose its cut and starting positions, from which r²SCAN relaxed it. A reconstruction may have been missed, and no other thickness was tried.", "The values leave out spin–orbit coupling."], "structure": {"cell": {"a": 5.646, "b": 9.778, "c": 5.647, "beta": 109.47}, "sites": [["Hf", "2a", 0, 0, 0], ["Hf", "4g", 0, 0.3333, 0], ["Hf", "4h", 0, 0.1665, 0.5], ["Nb", "2d", 0, 0.5, 0.5], ["C", "4i", 0.2533, 0, 0.7476], ["C", "8j", 0.247, 0.3353, 0.747]], "relaxed_in": "r²SCAN", "starting_structure": "a calculated one from the Alexandria database", "slab": {"atoms": 60, "thickness_A": 11.5, "surface_cell": {"a": 7.29, "b": 9.22, "gamma": 71.6}}}, "values": {"surface_energy_J_per_m2": 1.77, "work_function_eV": 3.76, "tensile_surface_stress_averaged_over_directions_N_per_m": 3.2, "outer_atoms_move_out_from_slab_middle_A": {"C": -0.01, "Hf": -0.08, "Nb": -0.19}}, "ground_state": {"method": "r²SCAN", "program": "dft", "energy_above_hull_meV_per_atom": 0, "magnetic_order": "none"}, "notes_on_the_results": {"notes": ["The cut breaks 25.1 Hf–Hf (3.26 Å), 15.7 Hf–C (2.30 to 2.33 Å), 12.5 Hf–Nb (3.26 Å) and 3.1 Nb–C (2.28 Å) bonds per nm², for the two new faces together."]}, "run_times": {"this_property": ["The learned potential PET-OMat, first guess at the structure, which DFT may not use (12 atoms): 18 s on 4 vCPUs (AMD EPYC).", "The learned potential PET-OMat, screening and relaxations of candidate slabs, 3 runs (at most 112 atoms): from 20 s (1 face) to 3.5 min (17 faces) on 16 vCPUs (AMD EPYC), summing to 4.3 min.", "r²SCAN relaxation in a fixed cell (60 atoms, 24 k-points, cell with vacuum, 5 steps): 6 s on one H100 GPU.", "r²SCAN relaxation in a fixed cell, 2 runs (cell with vacuum, 5 steps): 60 s (36 atoms, 49 k-points) and 2.8 min (60 atoms, 20 k-points) on 16 vCPUs (Intel Xeon).", "r²SCAN single point, 3 runs: from 4 s (12 atoms, 1,566 k-points) to 6 s (60 atoms, 54 k-points, cell with vacuum) on one H100 GPU, summing to 15 s.", "r²SCAN single point (12 atoms, 1,392 k-points): 6.8 min on 4 vCPUs (Intel Xeon Platinum 8488C).", "r²SCAN single point, 2 runs: 63 s (12 atoms, 1,400 k-points) and 2.1 min (36 atoms, 100 k-points, cell with vacuum) on 16 vCPUs (Intel Xeon).", "Together these used 3.5 vCPU-hours and 21 s of an H100.", "These runs were for 3 cuts of its faces together."]}}